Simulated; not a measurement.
{"formula": "Ba2V3O9", "space_group": "P2_1", "property": "lattice thermal conductivity", "of": {"temperature_K": 300}, "method": {"name": "the phonons' Boltzmann equation with three-phonon, four-phonon and isotope scattering but none by spins, and wave-like tunnelling between branches, on forces from r²SCAN+U", "program": "The DFT code, phono3py 4.13 and FourPhonon 1.3, with our own scripts for the force constants", "known_error": "In our test of r²SCAN near 300 K on 7 crystals with such strongly damped phonons, it was typically a factor of 1.4 from the measured value, and mostly too low. None of those was a metal or a magnet, or held hydrogen."}, "notes": ["The conductivity is a mean over directions, for the perfect lattice as it is at 0 K, whether or not that survives to this temperature.", "The force constants were fitted to the forces in 142 randomly displaced supercells, with Born charges found by perturbation theory with PBEsol+U, on the crystal as relaxed in that, with a U of 2.4 eV on V.", "The forces are those of the antiferromagnetic state that was calculated, at 0 K. Heat that the spins carry is left out, and so is their scattering of phonons. That scattering would lower the lattice's part, above all where the spins are disordered. In our test at 300 K, MnF₂, MnO and MnTe, and NiO and Fe₂O₃ with a U, came out at 0.7 to 1.4 times their measured conductivities, but Cr₂O₃ at 3.4 times.", "The strongest bonds set the cubic forces' share, which says little of a loosely held atom.", "The carriers' medians are weighted by the heat that each mode carries, and that of the free path needn't be the product of the other two. These medians follow whichever modes still carry the heat, so more scattering can raise them.", "Branches are counted from the lowest at each wavevector.", "The phonons' mesh has 225 wavevectors, and a listed mode's share of the heat is that of all its equivalent wavevectors together. The modes nearest Γ also stand for the longer waves that the mesh misses, so their shares, and those of the lowest frequencies, depend on the mesh. The four-phonon rates are sampled at random, so the lifetime and share of a mode that is scattered mostly that way can be far off.", "Tunnelling between branches is in the conductivity, and is left out of the shares of the heat and of the medians.", "The grains' walls are taken to scatter every phonon. The values by axis within one grain have the bulk crystal's tunnelling.", "An element's sites are numbered in the order in which the structure lists them.", "The heat capacity and the diffusivity too are the vibrations' alone.", "Wavevectors q are in the reciprocal axes of the conventional cell.", "The remaining notes are on the crystal's structure and ground state.", "r²SCAN+U can choose the wrong magnetic order, or give one to a crystal that really has none.", "A U can give moments to a compound with one d electron that really has none, as it does the metal SrVO₃, and VO₂, whose ions really pair."], "caution": "Some of these results are doubtful; see the notes after them.", "values": {"conductivity_W_per_m_K": 0.86, "conductivity_by_axis_W_per_m_K": {"a": 0.69, "b": 1.1, "c": 0.84}, "isotopically_pure_conductivity_W_per_m_K": 0.86, "conductivity_in_100_nm_grains_W_per_m_K": 0.8, "conductivity_by_axis_within_one_100_nm_grain_W_per_m_K": {"a": 0.63, "b": 1.0, "c": 0.77}, "frequency_below_which_heat_is_carried_in_100_nm_grains_cm-1": {"50%": 57, "90%": 403}, "percent_of_heat_by_the_lowest_three_branches_in_100_nm_grains": 49, "lattice_thermal_diffusivity_mm2_per_s": 0.41, "isochoric_heat_capacity_MJ_per_m3_K": 2.09, "heat_carriers": {"median_free_path_nm": 3.4, "median_speed_km_per_s": 2.0, "median_lifetime_ps": 2.1, "percent_of_heat_capacity_that_carries_half_the_heat": 0.78}, "frequency_below_which_heat_is_carried_cm-1": {"50%": 40, "90%": 393}, "percent_of_heat_by_frequency_cm-1": {"0 to 50": 54, "50 to 100": 14, "100 to 150": 5, "150 to 200": 4, "200 to 250": 2, "250 to 300": 4, "300 to 350": 5, "350 to 400": 3, "400 to 450": 2, "450 to 500": 2, "over 500": 5}, "percent_of_heat_by_branch": {"1": 25, "2": 22, "3": 8, "4": 1, "5": 2, "6": 2, "7 to 84": 39}, "modes_that_carry_the_most_heat": [{"branch": 2, "at": "q = (0, 0, 1/5)", "equivalent_wavevectors": 2, "frequency_cm-1": 22, "speed_km_per_s": 2.6, "lifetime_ps": 24, "percent_of_heat": 5.5}, {"branch": 1, "at": "q = (1/5, 1/9, 0)", "equivalent_wavevectors": 4, "frequency_cm-1": 22, "speed_km_per_s": 2.2, "lifetime_ps": 12, "percent_of_heat": 3.5}, {"branch": 1, "at": "q = (1/5, 0, −1/5)", "equivalent_wavevectors": 2, "frequency_cm-1": 23, "speed_km_per_s": 2.5, "lifetime_ps": 15, "percent_of_heat": 3.4}, {"branch": 2, "at": "q = (0, 1/9, 0)", "equivalent_wavevectors": 2, "frequency_cm-1": 19, "speed_km_per_s": 2.9, "lifetime_ps": 14, "percent_of_heat": 3.1}, {"branch": 1, "at": "q = (0, 1/9, 0)", "equivalent_wavevectors": 2, "frequency_cm-1": 16, "speed_km_per_s": 2.5, "lifetime_ps": 16, "percent_of_heat": 2.7}, {"branch": 1, "at": "q = (1/5, 0, 0)", "equivalent_wavevectors": 2, "frequency_cm-1": 23, "speed_km_per_s": 2.6, "lifetime_ps": 11, "percent_of_heat": 2.7}, {"branch": 3, "at": "q = (0, 1/9, 0)", "equivalent_wavevectors": 2, "frequency_cm-1": 31, "speed_km_per_s": 4.4, "lifetime_ps": 5.2, "percent_of_heat": 2.6}, {"branch": 1, "at": "q = (0, 0, 1/5)", "equivalent_wavevectors": 2, "frequency_cm-1": 19, "speed_km_per_s": 2.4, "lifetime_ps": 13, "percent_of_heat": 2.6}], "heat_capacity_weighted_anharmonic_linewidth_percent_of_frequency": 5.2, "cubic_forces_at_classical_thermal_displacements_percent_of_harmonic": 15, "four_phonon_percent_of_heat_carrying_phonons_scattering": 23, "tunnelling_percent_of_conductivity": 43}, "structure": {"cell": {"a": 8.344, "b": 5.884, "c": 9.366, "beta": 114.53}, "sites": [["Ba", "2a", 0.2045, 0, 0.0903], ["Ba", "2a", 0.2039, 0.5315, 0.7326], ["V", "2a", 0.0834, 0.5012, 0.3088], ["V", "2a", 0.4862, 0.5062, 0.183], ["V", "2a", 0.4771, 0.2289, 0.4909], ["O", "2a", 0.0095, 0.7384, 0.2003], ["O", "2a", 0.018, 0.2817, 0.1809], ["O", "2a", 0.0165, 0.9643, 0.5718], ["O", "2a", 0.2771, 0.5128, 0.0491], ["O", "2a", 0.3224, 0.5056, 0.425], ["O", "2a", 0.3397, 0.0113, 0.4253], ["O", "2a", 0.3788, 0.9902, 0.9074], ["O", "2a", 0.4818, 0.7605, 0.7019], ["O", "2a", 0.4738, 0.2537, 0.7018]], "relaxed_in": "r²SCAN+U (U = 1 eV on V)", "starting_structure": "a measured one from the Crystallography Open Database"}, "ground_state": {"method": "r²SCAN+U", "program": "dft", "energy_above_hull_meV_per_atom": 0, "magnetic_order": "antiferromagnetic"}, "notes_on_the_results": {"notes": ["The conductivity would be 22% higher without four-phonon scattering, and unchanged in the relaxation-time approximation.", "Our own correction for the longest sound waves, which phono3py's mesh samples poorly, gives 9% of the conductivity.", "Tunnelling isn't calculated again for the mean values without four-phonon scattering, with one isotope of each element and in grains, but is held at 0.37 W/(m K).", "By the fitted force constants, the lowest optical mode at Γ is 45 cm⁻¹, with 67% of its kinetic energy on Ba (51% on Ba2 and 16% on Ba1) and 26% on O (11% on O3); and the lowest mode of the waves that double the cell, at q = (1/2, 1/2, 0), is 39 cm⁻¹, with 66% of its kinetic energy on Ba (64% on Ba2) and 25% on O. Under 40 cm⁻¹ the fit can be off by tens of cm⁻¹, and can hide a weak instability.", "At 300 K its phonons are strongly damped. Heat then also shifts their frequencies, which is left out, and can change the value by a third or more.", "A separate calculation of its harmonic spectrum, by frozen waves, found no imaginary mode at its own wavevectors.", "The remaining notes are on the crystal's structure and ground state.", "In rougher runs, whose k-points may differ, another magnetic order has nearly the lowest one's energy, and a gap in r²SCAN+U that is about 0.4 eV narrower."]}, "run_times": {"this_property": ["Drawing of randomly displaced supercells: 6 s on 4 vCPUs (Intel Xeon).", "r²SCAN+U single point, 23 runs (spin-polarised): from 4 s (84 atoms, 2×2×2 k-mesh) to 7 s (140 atoms, 6 k-points) on one H100 GPU, summing to 1.9 min.", "r²SCAN+U single point, 103 runs (spin-polarised): from 36 s (84 atoms, 6 k-points) to 8.4 min (140 atoms, 6 k-points) on 16 vCPUs, summing to 2.7 h.", "r²SCAN+U single point, 20 runs (spin-polarised): from 69 s (84 atoms, 6 k-points) to 18 min (112 atoms, 6 k-points) on 4 vCPUs, summing to 84 min.", "PBEsol+U single point, 2 runs (28 atoms, 24 k-points, spin-polarised): 24 to 55 s each on 4 vCPUs.", "PBEsol+U single point (28 atoms, 96 k-points, spin-polarised): 34 s on 16 vCPUs (AMD EPYC).", "PBEsol+U search for the lowest filling of the orbitals (28 atoms, 9 k-points, spin-polarised, light settings): 54 s on 4 vCPUs (Intel Xeon 6975P-C).", "PBEsol+U relaxation (28 atoms, 24 k-points, spin-polarised, 7 steps): 1.9 min on 4 vCPUs (Intel Xeon 6975P-C).", "PBEsol+U single point with band energies, 2 runs (28 atoms, 96 k-points, spin-polarised): 74 s (bands at 111 k-points) and 77 s (bands at 93 k-points) on 16 vCPUs (AMD EPYC).", "PBEsol+U DFPT permittivity and Born charges with their ground state (28 atoms, 48 k-points, 64-point k-mesh for the field's response in a reduced basis, spin-polarised): 7.2 min on 16 vCPUs (AMD EPYC).", "phono3py and FourPhonon, phonon Boltzmann transport with three-phonon scattering and randomly sampled four-phonon processes, after a fit of force constants to given forces (28 atoms, 225 three-phonon q-points): 19 min on 32 vCPUs (Intel Xeon).", "Together these used 62 vCPU-hours and 1.9 min of an H100."]}}